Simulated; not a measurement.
{"formula": "Ni4GeVO8", "space_group": "I-4m2", "property": "magnetic ordering temperature, exchange couplings and magnons", "method": {"name": "r²SCAN linear response, with a classical Monte Carlo", "program": "The DFT code and UppASD 6.0.2"}, "notes": ["These values belong to the calculated collinear order, which may well not be the real one, and another order would have others.", "The spins are turned slightly, with all the electrons free to relax, and the energy is mapped on E = −Σ J e·e over pairs of unit vectors, so a positive J favours parallel spins.", "The magnons are from linear spin-wave theory without anisotropy.", "The response leaves out the U with which the crystal was relaxed.", "The Curie–Weiss temperature is much rougher than an ordering temperature, and can have the wrong sign where couplings compete.", "A coupling's neighbours are the number of such pairs that an atom of its first site has, on average.", "An element's sites are numbered as they come in the structure.", "The remaining notes are on the crystal's structure and ground state.", "In our tests on oxides, the gap in r²SCAN with a U missed measured ones by 0.5 eV on average, and was about as often too wide as too narrow.", "r²SCAN+U can choose the wrong magnetic order, or give one to a crystal that really has none.", "With a U, an order of the d orbitals can distort a crystal far more than it really does."], "caution": "The crystal's structure or ground state is in some doubt; see the notes after the results.", "structure": {"cell": {"a": 5.819, "c": 8.326}, "sites": [["Ni", "8i", 0.249, 0, 0.3756], ["Ge", "2a", 0, 0, 0], ["V", "2c", 0, 0.5, 0.25], ["O", "8i", 0.2482, 0, 0.1257], ["O", "8i", 0.2491, 0, 0.6223]], "relaxed_in": "r²SCAN+U (U = 2.4 eV on Ni and 1 eV on V)", "starting_structure": "a guess, made by putting other elements into another crystal's structure, and relaxing or resizing it with learned potentials"}, "values": {"neel_temperature_K": 141, "mean_field_temperature_K": 216, "curie_weiss_temperature_K": -22, "model_keeps_the_order": true, "magnon_bandwidth_meV": 270, "fastest_magnon_speed_km_per_s": 6.4, "mean_spins_with_what_they_induce_μB": {"Ni": 1.92, "V": 0.83}, "chief_couplings": [{"pair": "Ni–Ni", "distance_Å": 2.9, "neighbours": 1, "spins": "parallel", "J_meV": 2.9}, {"pair": "Ni–Ni", "distance_Å": 2.92, "neighbours": 2, "spins": "opposed", "J_meV": 2.7}, {"pair": "Ni–Ni", "distance_Å": 2.92, "neighbours": 1, "spins": "parallel", "J_meV": -1.1}, {"pair": "Ni–Ni", "distance_Å": 2.94, "neighbours": 2, "spins": "parallel", "J_meV": 1.9}, {"pair": "Ni–Ni", "distance_Å": 5.82, "neighbours": 4, "spins": "parallel", "J_meV": -1.0}, {"pair": "Ni–Ni", "distance_Å": 5.85, "neighbours": 4, "spins": "opposed", "J_meV": -0.8}, {"pair": "Ni–Ni", "distance_Å": 5.85, "neighbours": 4, "spins": "opposed", "J_meV": -0.3}, {"pair": "Ni–V", "distance_Å": 3.41, "neighbours": 2, "spins": "opposed", "J_meV": -10.4}, {"pair": "Ni–V", "distance_Å": 3.44, "neighbours": 1, "spins": "parallel", "J_meV": 6.6}]}, "ground_state": {"method": "r²SCAN+U", "program": "dft", "energy_above_hull_meV_per_atom": 8, "magnetic_order": "antiferromagnetic", "kind_of_order_is_decided_in_this_method": false}, "notes_on_the_results": {"notes": ["In this calculation it is an insulator. The moment on O1 (0.13 μB) counts as induced, and not as a spin. Induced moments are by Hirshfeld's partitioning.", "All of one atom's couplings add up to: Ni +28.1, V +111 meV. In such a sum each counts as positive where it favours this order. The model fades them out between 7 and 14 Å, and each sum is of the faded ones, though the chief couplings are given whole. In the model, parallel spins lie 31 meV per spin above this order, with the structure held.", "In the model this order is stable against every small turn, so no spiral, canting or other order lies lower.", "The response is on a k-mesh of 108 points, with a smearing of 0.05 eV.", "With the same couplings, quantum spins that all had one S would have mean-field and Curie–Weiss temperatures (S + 1)/S times as large as these classical ones. But the model's moments differ in size, and if the real spins do too, no such factor holds.", "For Cr, Mn, Fe and Ni, r²SCAN's couplings are usually too strong (judging by Alaei et al., arXiv:2504.15764). Classical spins order too low, which partly hides that in the temperature.", "The remaining notes are on the crystal's structure and ground state.", "The crystal's structure is within 0.1 Å of space group F-43m.", "The crystal's relaxation began in space group F-43m with 14 atoms in the primitive cell, and didn't keep that symmetry.", "The magnetic order is undecided, since the states that were compared may fill their orbitals differently."]}, "run_times": {"this_property": ["r²SCAN single point (28 atoms, 72 k-points, spin-polarised, light settings): 55 s on 16 vCPUs (AMD EPYC).", "r²SCAN single point with exchange couplings (28 atoms, 108 k-points, spin-polarised): 5.1 min on 16 vCPUs (Intel Xeon).", "UppASD, classical Heisenberg Monte Carlo temperature scan with the model's ground state and spin waves (10 spins and 2,030 couplings per cell, supercells of some thousands of spins): 2.6 min on 2 vCPUs (AMD EPYC).", "Together these used 1.7 vCPU-hours."]}}